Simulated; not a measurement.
{"material": "amorphous Al₂O₃", "defect": "Br in place of O", "method": "These results are calculated by density functional theory, in the hybrid HSE06 unless a key names another functional. The film is modelled by 6 periodic cells, with no surface, which were chosen from 8 for a low energy and a wide gap. First the learned potential PET-MAD-S 1.6 quenched them from the melt at about 60 K/ps, with springs to keep hot anions from pairing. r²SCAN then aged each by keeping whichever of over 100 local disturbances lowered it, and r²SCAN+rVV10 relaxed it to zero stress. Plain r²SCAN then relaxed its atoms once more. Each site is a random O atom of a cell. The film only relaxes about the defect, and isn't melted or annealed with it, so an impurity that was there during growth may be bonded otherwise. Our plane-wave PAW DFT code relaxed each charge at fixed volume and spin, first in r²SCAN (500 eV) from distorted starts and from the neighbouring charges' structures, and then in HSE06 (450 eV) from the best of those, at the k-point (¼, ¼, ¼), with Γ too for the band edges. Spin–orbit coupling and zero-point motion are left out. Charged cells have Kumagai and Oba's correction, and vertical levels that of Gake et al., both in our own code, with the film's dielectric constants from perturbation theory in r²SCAN, at Γ in one to three of its cells.", "known_error": "In our tests, mostly on vacancies, H and main-group guests in oxides and nitrides, a site's thermodynamic level in HSE06 moved by 0.05 eV in VASP at the same structures (root mean square), by 0.2 in a cell four times as large, and by 0.2 with 60% more starts, which moved a mean of six sites by 0.1. Most hardly moved, and a few by 1 eV or more. Those starts moved HSE06's vertical levels by 0.4 eV, and formation energies in both HSE06 and r²SCAN by 0.2, apart from two sites in Si₃N₄. Where we compared them, HSE06's gaps of such cells lay from about 1.5 eV under measured ones (SiO₂ and AlN) to about 1 over (Nb₂O₅), so whether a level near an edge is in a real film's gap isn't settled.", "check_against_measurements": "In HSE06, eleven vertical levels in amorphous oxides were 0.9 eV from measured absorption, photoemission and detrapping energies (root mean square), which misses our bar of 0.6, though an absorption also has the attraction that these leave out. The error in a change was 1.2 eV, against 2.1 for predicting none. HSE06's thermodynamic levels in two silicate glasses failed against redox potentials in melts: under 80% of pairs were in order, and changes were worse than predicting none. A melt compensates each charge and these cells don't, and the errors follow the defect's charge, by about 1 eV for each unit.", "definitions": "A level is the Fermi level at which two relaxed charges are equal in energy, whatever barrier lies between them. A vertical level keeps the atoms of its first charge, and has no attraction between electron and hole. Each method's edges are its own highest filled and lowest empty levels of the same cell with nothing added. They can be tail states, and they and the film's own traps can lie on the miscoordinated atoms that a fast quench leaves. U is the level at which a charge gains an electron less that at which it loses one. It is given only at sites where every carrier is on or beside the defect, so its mean needn't be the difference of the mean levels. A carrier counts as spread if under about half of it lies in a sphere of 15 atoms' volume. So small a cell can't hold a shallow, hydrogen-like state. A state with no unpaired electron is spin-restricted. Each method has its own state of each charge, which is the lowest that it found, except that one with a spread carrier has to be 0.7 eV lower to count, and one with a carrier trapped elsewhere 0.5 eV. Charges that weren't tried can be lower, as the film itself can trap further carriers. A bond is any contact within 0.45 Å of the covalent radii's sum that no third atom bridges at over 80°. Formation energies have the Fermi level at the method's own valence edge, and exchange atoms with solid Br₂ and O₂ molecules. They leave out what the glass itself gained, where undoing the defect shows a gain. An atom's spin or share is that in its Voronoi cell.", "charges_tried": ["+1", "0", "−1"], "site": "3 of 6", "place_angstrom": [4.09, 10.17, 8.88], "bonds_of_the_O_that_was_there_in_r2scan": "Al at 1.77, Al at 1.79, Al at 1.86 Å", "the_host_cells_atoms_by_number_of_bonds_in_r2scan": {"Al": {"4": 24, "5": 19, "6": 1}, "O": {"2": 4, "3": 59, "4": 3}}, "structure_before_relaxing_made_from_the_r2scan_host": {"lattice_angstrom": [[10.36, -0.039, 0.271], [-0.034, 10.699, -0.003], [0.277, 0.0, 10.578]], "positions_angstrom": {"Al1": [6.64, 3.49, 2.89], "Al2": [4.87, 0.6, 7.61], "Al3": [2.27, 4.06, 1.76], "Al4": [3.29, 3.56, 9.6], "Al5": [0.26, 8.84, 6.88], "Al6": [3.86, 2.22, 3.16], "Al7": [3.17, 7.87, 3.93], "Al8": [5.97, -0.2, 2.23], "Al9": [10.06, 8.43, 10.14], "Al10": [8.07, 2.17, 9.55], "Al11": [4.71, -0.04, 4.65], "Al12": [8.14, 10.13, 8.16], "Al13": [0.46, 6.26, 5.13], "Al14": [3.46, 5.35, 4.43], "Al15": [5.37, 5.02, 0.51], "Al16": [1.55, 4.8, 7.58], "Al17": [7.13, 4.72, 5.48], "Al18": [10.1, 0.79, 10.67], "Al19": [1.89, 7.46, 0.78], "Al20": [8.29, 7.27, 4.02], "Al21": [7.85, 9.95, 4.78], "Al22": [5.95, 6.98, 3.01], "Al23": [2.87, 0.37, 9.79], "Al24": [0.23, 5.87, 2.11], "Al25": [1.54, 1.74, 7.71], "Al26": [4.91, 2.13, 0.48], "Al27": [2.73, 7.64, 8.69], "Al28": [7.89, 6.03, 0.9], "Al29": [6.01, 8.45, 6.64], "Al30": [8.56, 1.35, 2.71], "Al31": [9.77, 3.57, 4.16], "Al32": [2.48, 9.98, 6.29], "Al33": [5.62, 10.11, 9.77], "Al34": [0.95, 1.42, 2.79], "Al35": [4.57, 7.96, 0.97], "Al36": [2.71, 10.08, 2.18], "Al37": [9.54, 3.67, 7.27], "Al38": [4.51, 5.61, 7.4], "Al39": [10.14, 9.27, 2.44], "Al40": [4.81, 3.06, 5.75], "Al41": [7.15, 7.49, 9.43], "Al42": [9.93, 0.85, 5.75], "Al43": [10.46, 4.06, 10.46], "Al44": [6.22, 3.58, 8.28], "O45": [9.73, 6.1, 3.99], "O46": [8.01, 3.18, 8.09], "O47": [0.76, 10.31, 5.93], "O48": [9.71, 9.16, 8.56], "O49": [5.12, 10.07, 6.33], "O50": [7.03, 6.0, 4.34], "O51": [5.39, 2.39, 2.24], "O52": [5.5, 8.72, 2.36], "O53": [8.98, 8.91, 3.73], "O54": [2.1, 6.56, 4.51], "O55": [1.24, 0.91, 9.28], "O56": [1.8, 3.81, 10.6], "O57": [6.08, 3.57, 4.6], "O58": [1.96, 5.85, 1.54], "O59": [8.75, 4.0, 5.64], "O60": [3.99, 3.88, 0.65], "O61": [2.33, 10.07, 0.54], "O62": [8.89, 0.64, 4.27], "O63": [9.52, 5.29, 1.0], "O64": [4.83, 7.33, 7.3], "O65": [8.72, 0.54, 9.47], "O66": [9.81, 9.76, 0.74], "O67": [3.24, 9.4, 4.8], "O68": [7.5, 0.5, 1.72], "O69": [6.82, 5.84, 10.0], "O70": [4.52, 6.76, 4.11], "O71": [0.61, 4.18, 2.72], "O72": [6.48, 0.24, 8.48], "O73": [6.27, 4.9, 6.99], "O74": [6.35, -0.06, 4.04], "O75": [3.4, 4.04, 3.31], "O76": [10.36, 2.04, 7.15], "O77": [5.26, 6.37, 12.15], "O78": [8.5, 10.51, 6.46], "O79": [2.94, 0.8, 7.09], "O80": [3.82, 1.87, 9.85], "O81": [7.62, 7.09, 2.31], "O82": [2.41, 2.12, 2.14], "O83": [4.13, 1.72, 4.85], "O84": [1.13, 10.33, 2.92], "O85": [2.72, 6.01, 7.96], "O86": [10.08, 7.45, 6.29], "O87": [6.79, 4.61, 1.56], "O88": [3.88, 4.59, 5.97], "O89": [6.04, 8.53, 10.32], "O90": [5.19, 0.34, 0.63], "O91": [4.09, 0.24, 2.92], "O92": [7.08, 8.35, 5.21], "O93": [0.41, 2.14, 4.32], "O94": [2.04, 8.68, 7.39], "O95": [2.98, 8.29, 2.2], "O96": [10.09, 1.34, 1.84], "O97": [8.33, 3.04, 3.17], "O98": [6.45, 2.78, 9.97], "O99": [7.21, 8.49, 7.98], "O100": [10.36, 4.52, 8.72], "O101": [8.67, 7.4, 10.3], "O102": [3.35, 7.56, -0.3], "O103": [0.7, 4.76, 6.04], "O104": [5.34, 2.32, 7.24], "O105": [2.33, 3.29, 8.04], "O106": [1.25, 7.65, 9.76], "O107": [4.68, 4.48, 8.83], "O108": [9.48, 2.62, 10.47], "O109": [10.73, 7.66, 2.03], "Br110": [4.09, 10.17, 8.88]}}, "gap_in_hse06_ev": 5.53, "gap_in_r2scan_ev": 4.41, "levels": [{"charges": "+1/0", "above_valence_edge_in_hse06_ev": 5.14, "below_conduction_edge_in_hse06_ev": 0.38, "above_valence_edge_in_r2scan_ev": 4.27, "notes_on_hse06": ["Here the spin changes on the atoms beside the Br, and hardly on the Br itself."]}, {"charges": "0/−1", "above_valence_edge_in_hse06_ev": 4.22, "below_conduction_edge_in_hse06_ev": 1.3, "above_valence_edge_in_r2scan_ev": 3.44, "notes_on_hse06": ["Here the spin changes on the atoms beside the Br, and hardly on the Br itself."]}, {"charges": "+1/−1", "above_valence_edge_in_hse06_ev": 4.68, "below_conduction_edge_in_hse06_ev": 0.84, "above_valence_edge_in_r2scan_ev": 3.86}], "vertical_levels": [{"from_charge": "0", "to_charge": "+1", "above_valence_edge_in_hse06_ev": 2.55, "below_conduction_edge_in_hse06_ev": 2.98}, {"from_charge": "−1", "to_charge": "0", "above_valence_edge_in_hse06_ev": 2.1, "below_conduction_edge_in_hse06_ev": 3.42}], "u_by_charge_in_hse06_ev": {"0": -0.92}, "states_in_hse06": [{"charge": "+1", "unpaired_electrons": 0, "lowest_of_the_charges_tried_at_fermi_levels": "below 4.68 eV", "formation_energy_in_r2scan_ev": 3.35, "correction_included_in_hse06_ev": 0.4, "bonds_of_the_added_Br": "Al at 2.34, Al at 2.36, Al at 2.50 Å", "other_minima": [{"uncorrected_energy_over_this_in_hse06_ev": 0.15, "unpaired_electrons": 0}], "unpaired_electrons_tried_in_either_method": [0], "starts": {"HSE06": 2, "r²SCAN": 11}, "largest_force_ev_per_angstrom": 0.043, "relaxed_positions_of_atoms_that_moved_over_0.15_angstrom": {"Al2": [5.21, 0.64, 7.63], "Al8": [5.77, -0.12, 2.34], "Al23": [2.79, 0.56, 10.01], "Al30": [8.43, 1.26, 2.67], "Al33": [6.9, 10.53, 10.45], "Al35": [4.81, 8.06, 0.84], "O49": [5.35, 10.15, 6.34], "O61": [2.25, 10.21, 0.7], "O65": [8.6, 0.45, 9.72], "O68": [7.4, 0.32, 1.61], "O72": [6.63, 0.27, 8.63], "O86": [9.94, 7.4, 6.26], "O89": [6.48, 8.76, 10.45], "O94": [1.92, 8.54, 7.3], "O95": [2.85, 8.31, 2.35], "O101": [8.8, 7.32, 10.25], "O102": [3.46, 7.49, -0.21], "Br110": [4.11, 9.68, 8.93]}}, {"charge": "0", "unpaired_electrons": 1, "carriers": "on or beside the defect", "formation_energy_in_r2scan_ev": 7.62, "bonds_of_the_added_Br": "Al at 2.44, Al at 2.60, Al at 2.77 Å", "atoms_with_most_spin": [{"atom": "Al23", "spin": 0.33, "from_the_added_atom_angstrom": 2.6, "bonds": "O at 1.71, O at 1.75, O at 1.81, Br at 2.60 Å"}, {"atom": "Al32", "spin": 0.14, "from_the_added_atom_angstrom": 2.8, "bonds": "O at 1.75, O at 1.75, O at 1.81, O at 1.93, Br at 2.77 Å"}, {"atom": "Al25", "spin": 0.1, "from_the_added_atom_angstrom": 4.5, "bonds": "O at 1.80, O at 1.81, O at 1.82, O at 1.83 Å"}], "unpaired_electrons_tried_in_either_method": [1], "starts": {"HSE06": 1, "r²SCAN": 16}, "largest_force_ev_per_angstrom": 0.018, "relaxed_positions_of_atoms_that_moved_over_0.15_angstrom": {"Al1": [6.54, 3.73, 2.97], "Al2": [5.99, 0.59, 7.24], "Al5": [0.46, 9.17, 6.92], "Al6": [3.78, 2.39, 3.09], "Al7": [3.11, 7.92, 4.07], "Al8": [5.59, -0.2, 2.52], "Al10": [8.07, 2.0, 9.29], "Al11": [4.22, 0.14, 4.72], "Al12": [8.28, 9.78, 7.7], "Al17": [6.99, 4.5, 5.42], "Al18": [10.03, 0.82, 10.81], "Al19": [1.99, 7.49, 0.94], "Al20": [8.44, 7.35, 3.81], "Al21": [7.5, 9.85, 4.72], "Al25": [1.3, 1.57, 7.74], "Al27": [2.71, 7.5, 8.83], "Al28": [7.92, 5.88, 0.9], "Al29": [6.36, 8.02, 6.55], "Al30": [8.33, 1.32, 2.98], "Al32": [2.99, 10.0, 6.86], "Al33": [7.23, 10.22, 11.08], "Al35": [4.91, 7.98, 0.8], "Al37": [9.52, 3.82, 7.27], "Al40": [4.66, 2.93, 5.8], "Al41": [7.43, 7.4, 9.45], "Al42": [9.75, 1.01, 5.8], "O46": [8.04, 3.44, 8.16], "O47": [1.41, 10.86, 6.6], "O48": [9.78, 9.23, 8.68], "O49": [6.79, 9.8, 6.43], "O50": [6.67, 5.37, 3.92], "O53": [8.89, 9.06, 3.71], "O55": [1.09, 0.93, 9.42], "O57": [6.02, 3.19, 4.71], "O62": [8.35, 0.77, 4.66], "O63": [9.54, 5.14, 1.06], "O64": [4.92, 7.26, 7.09], "O65": [8.38, 0.45, 10.21], "O67": [3.16, 9.36, 5.05], "O68": [7.39, 0.06, 2.19], "O72": [7.61, 0.74, 7.98], "O74": [5.9, -0.18, 4.24], "O75": [3.43, 4.16, 3.18], "O76": [10.16, 2.11, 7.18], "O78": [9.43, 10.07, 6.38], "O79": [4.43, 0.25, 6.45], "O80": [3.81, 1.79, 10.01], "O82": [2.29, 2.23, 2.11], "O83": [3.69, 1.9, 4.77], "O86": [10.48, 7.67, 6.34], "O87": [6.8, 4.5, 1.39], "O89": [6.71, 8.59, 10.55], "O90": [5.43, 0.32, 0.77], "O91": [3.86, 0.3, 2.91], "O92": [7.05, 7.86, 4.87], "O93": [0.16, 2.09, 4.27], "O94": [2.16, 8.68, 7.65], "O95": [2.79, 8.35, 2.38], "O96": [9.81, 1.31, 1.98], "O98": [6.46, 2.64, 9.84], "O99": [7.56, 8.04, 7.87], "O101": [8.92, 7.17, 10.31], "O102": [3.5, 7.56, -0.23], "O104": [5.57, 2.34, 7.2], "O105": [2.31, 3.08, 7.96], "O106": [1.35, 7.59, 9.94], "O108": [9.53, 2.54, 10.25], "Br110": [4.89, 9.82, 8.87]}}, {"charge": "−1", "unpaired_electrons": 0, "carriers": "on or beside the defect", "lowest_of_the_charges_tried_at_fermi_levels": "above 4.68 eV", "formation_energy_in_r2scan_ev": 11.07, "correction_included_in_hse06_ev": 0.0, "bonds_of_the_added_Br": "Al at 2.39, Al at 2.71, Al at 2.77 Å", "shortest_new_or_shortened_unbridged_contacts_between_the_films_cations": ["Al23–Al32 at 2.56 Å"], "unpaired_electrons_tried_in_either_method": [0, 2], "starts": {"HSE06": 1, "r²SCAN": 30}, "largest_force_ev_per_angstrom": 0.04, "relaxed_positions_of_atoms_that_moved_over_0.15_angstrom": {"Al1": [6.56, 3.73, 2.97], "Al2": [5.97, 0.55, 7.23], "Al5": [0.49, 9.15, 6.87], "Al6": [3.79, 2.35, 3.09], "Al8": [5.63, -0.18, 2.57], "Al10": [8.04, 2.0, 9.28], "Al11": [4.18, 0.06, 4.72], "Al12": [8.29, 9.78, 7.71], "Al17": [7.01, 4.49, 5.42], "Al18": [9.96, 0.86, 10.86], "Al20": [8.44, 7.36, 3.84], "Al21": [7.57, 9.88, 4.79], "Al23": [2.72, 0.5, 9.7], "Al25": [1.31, 1.59, 7.83], "Al26": [5.02, 2.03, 0.46], "Al29": [6.36, 8.03, 6.58], "Al30": [8.35, 1.31, 3.03], "Al32": [2.89, 10.38, 7.28], "Al33": [7.23, 10.2, 11.12], "Al35": [4.8, 8.02, 0.89], "Al40": [4.67, 2.93, 5.78], "Al41": [7.39, 7.43, 9.5], "O46": [8.02, 3.42, 8.15], "O47": [1.27, 10.91, 6.47], "O48": [9.83, 9.27, 8.65], "O49": [6.78, 9.79, 6.44], "O50": [6.71, 5.38, 3.92], "O53": [8.91, 9.06, 3.7], "O55": [1.0, 1.06, 9.53], "O57": [6.03, 3.19, 4.7], "O62": [8.45, 0.78, 4.7], "O64": [4.94, 7.25, 7.13], "O65": [8.35, 0.44, 10.21], "O67": [3.08, 9.37, 4.69], "O68": [7.42, 0.07, 2.21], "O72": [7.61, 0.74, 7.97], "O74": [5.94, -0.12, 4.29], "O75": [3.43, 4.13, 3.19], "O76": [10.17, 2.12, 7.23], "O78": [9.38, 9.98, 6.33], "O79": [4.39, 0.11, 6.44], "O80": [3.81, 1.84, 10.07], "O82": [2.29, 2.24, 2.12], "O83": [3.7, 1.87, 4.79], "O86": [10.52, 7.6, 6.4], "O87": [6.81, 4.52, 1.41], "O89": [6.67, 8.57, 10.64], "O90": [5.45, 0.31, 0.82], "O91": [3.91, 0.36, 2.87], "O92": [7.08, 7.85, 4.91], "O93": [0.24, 2.07, 4.29], "O94": [2.21, 8.78, 7.58], "O96": [9.82, 1.31, 2.03], "O98": [6.43, 2.63, 9.83], "O99": [7.56, 8.06, 7.91], "O101": [8.91, 7.22, 10.32], "O102": [3.51, 7.55, -0.3], "O104": [5.53, 2.3, 7.18], "O105": [2.29, 3.15, 8.01], "O108": [9.41, 2.58, 10.33], "Br110": [4.98, 9.85, 8.92]}}]}